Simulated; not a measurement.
{"formula": "C8H12Cl2N2O2", "space_group": "P-1", "property": "Bader charges", "method": {"name": "r²SCAN+rVV10, with Bader's analysis of the density", "program": "our DFT code", "known_error": "In our tests on over 100 crystals, our DFT code's and VASP's mean charges of an element differed by 0.01 e in the median, and by about 0.3 e at most, in perchlorates, where our DFT code's match a calculation with all the electrons."}, "notes": ["Sites are numbered by element in the order of the structure's list, and are given only where an element's atoms differ by 0.05 e or more.", "A Bader charge is not an oxidation state: in a salt it's usually smaller, and in an alloy it also counts how the atoms share the space.", "Our own script averages the atoms' charges, and gives any maximum of the density on a bond between two like atoms of a non-metal or metalloid to those atoms.", "The remaining notes are on the crystal's structure and ground state.", "In a crystal of molecules, the gap in r²SCAN+rVV10 was typically 35 to 45% narrower than by G₀W₀ in our tests."], "structure": {"cell": {"a": 6.326, "b": 9.071, "c": 9.323, "alpha": 68.96, "beta": 87.85, "gamma": 81.79}, "sites": [["C", "2i", 0.0351, 0.4789, 0.3557], ["C", "2i", 0.0715, 0.077, 0.2487], ["C", "2i", 0.1082, 0.8504, 0.9987], ["C", "2i", 0.1316, 0.3541, 0.5051], ["C", "2i", 0.2175, 0.9586, 0.0553], ["C", "2i", 0.2529, 0.9811, 0.3584], ["C", "2i", 0.3572, 0.4232, 0.671], ["C", "2i", 0.3789, 0.5132, 0.7773], ["H", "2i", 0.006, 0.4214, 0.2758], ["H", "2i", 0.0244, 0.2642, 0.5539], ["H", "2i", 0.0348, 0.7648, 0.0955], ["H", "2i", 0.1501, 0.5627, 0.3062], ["H", "2i", 0.2228, 0.7849, 0.9456], ["H", "2i", 0.2158, 0.9881, 0.4705], ["H", "2i", 0.286, 0.2954, 0.4846], ["H", "2i", 0.301, 0.0381, 0.9599], ["H", "2i", 0.2904, 0.8572, 0.3677], ["H", "2i", 0.2901, 0.6327, 0.741], ["H", "2i", 0.3339, 0.8859, 0.1445], ["H", "2i", 0.4527, 0.4831, 0.2085], ["O", "2i", 0.0604, 0.8302, 0.7131], ["O", "2i", 0.4824, 0.6547, 0.359], ["N", "2i", 0.0591, 0.0559, 0.1133], ["N", "2i", 0.1609, 0.4311, 0.6144], ["Cl", "2i", 0.2858, 0.4036, 0.9655], ["Cl", "2i", 0.4942, 0.0685, 0.2971]], "relaxed_in": "r²SCAN+rVV10", "starting_structure": "a measured one from the Crystallography Open Database"}, "values": {"mean_charges_e": {"C": 0.57, "H": 0.09, "O": -1.24, "N": -1.28, "Cl": -0.28}, "charges_of_unlike_sites_e": {"C1": 0.34, "C2": 1.53, "C3": 0.35, "C4": 0.35, "C5": 0.35, "C6": 0.06, "C7": 1.54, "C8": 0.07, "H1": 0.09, "H2": 0.03, "H3": 0.04, "H4": 0.05, "H5": 0.09, "H6": 0.12, "H7": 0.09, "H8": 0.04, "H9": 0.14, "H10": 0.15, "H11": 0.08, "H12": 0.09}, "mean_basin_volumes_Å3": {"C": 7.4, "H": 5.9, "O": 17.1, "N": 11.3, "Cl": 29.8}}, "ground_state": {"method": "r²SCAN+rVV10", "program": "our DFT code", "energy_above_hull_meV_per_atom": 273, "magnetic_order": "none"}, "notes_on_the_results": {"notes": ["The remaining notes are on the crystal's structure and ground state.", "Its volume ends 9% smaller than in the measured structure from which it began. The calculation leaves out thermal and zero-point expansion."]}, "run_times": {"this_property": ["Our DFT code, r²SCAN+rVV10 single point with Bader charges (52 atoms, 80 k-points): 34 s on 16 vCPUs (AMD EPYC)."]}}